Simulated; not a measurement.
{"series": "Selective deposition: SiH₃Cl [chlorosilane], with no inhibitor, on two surfaces. The first is each member in turn, and the second is amorphous SiO₂ with 4.1 OH per nm²", "what_changes": "the first surface", "about": "These values are gathered from the members' own records, and the series may have further members that aren't given here. A pair of members is compared in the methods that have both. The methods disagree on it if two put it in opposite orders, each by more than any stated margin, and it's otherwise too close to tell if one is within that margin. Signs are counted likewise. A percentage is null where the mean size is within the margin. Agreement between methods doesn't show that they're right.", "quantities": [{"quantity": "log₁₀ of the precursor's uptake on the first surface over that on the second, at 250 °C", "methods_and_checks": ["Plane-wave PAW DFT, on periodic slabs. Learned potentials quenched any glass and proposed the poses and paths, and r²SCAN+rVV10 refined the lowest, so it gives the structures, bond lengths and charges. The other functionals' energies are single points on those structures, with hybrids only where the slab has a gap. A lower pose or path may exist, and only a few sorts of first reaction were searched. Rates are by transition-state theory, with the precursor at 10 Pa, and some vibrations only estimated. They can't exceed the collisions, so methods that reach that limit agree whatever their barriers. The precursor's uptake is how often an empty site gains it for at least a second. Where the bound molecule stays that long, every collision is assumed to count, less any that a calculated saddle before that state turns back. Otherwise it's the collisions times the chance of its likeliest reaction that leaves its central atom there. It has a range where a product can fall back or carry that atom off, or where the whole molecule, if it ignored its neighbours, would fill most sites but leaves within a second, as the further step that uses that state up takes a second or no time. Where r²SCAN+rVV10 has a by-product leave within that second, its calculated exit is the further step, and gives no range. A method that gives a member such a range has no value for it, so the tallies leave it out, and can overstate the agreement. An H that splits off on a metal is assumed not to return. rev-vdW-DF2 and optB88-vdW are close kin, so their agreement shows little. A star marks what is bound to the surface, and ·H a molecule or ligand that has taken up a hydrogen. This method's transition states missed our check against measurements: r²SCAN+rVV10 put 18 of 19, mostly of small molecules on silicon and metals, lower against the gas than experiments do, and was off by 0.38 eV on average (76% of their mean size, or 3.7 decades in a rate at 250 °C), and rev-vdW-DF2 by 0.30 eV (59%). A second check judged r²SCAN+rVV10's mean errors by pass marks that we fixed beforehand. Its measurements are mostly of small molecules, and its desorptions mostly of weakly bound ones, near 200 K. The 55 free-energy barriers to desorption from metals were 22% off, mostly too high, which passes, but is no better than guessing one value for all (rev-vdW-DF2 was 30% off, mostly too low, and misses). Without Au and Ag r²SCAN+rVV10's error is 32%, which would miss. The 31 on bare oxides and graphite were 18% off, which passes (rev-vdW-DF2 was 29% off, and misses). The 20 prefactors of desorption were 1.5 decades off, mostly too high, which only just passes, but is no better than guessing one value for all. The 16 free-energy barriers to a first reaction on metals were 26% off, mostly too low, which misses (rev-vdW-DF2 was 26% off, mostly too low, and misses). The 14 free-energy barriers to a layer's decomposition on metals were 51% off, mostly too high, which misses, and is no better than guessing one value for all (rev-vdW-DF2 was 50% off, and misses). The worst was four times too high, in a perfect layer that left its fragments no free site, and 3 more layers gave no value. The 10 chances that a precursor reacts at a collision were 4.2 decades off, too high in 8, which misses, and is no better than guessing one value for all (rev-vdW-DF2 was 4.0 decades off, too high in 8, and misses). About half of those references are our estimates from the dose that saturates a face, whereas the calculation is for its best site. The 12 chances that H₂ or CH₄ reacts at a collision with a metal were 1.6 decades off, too high in 12, which passes (rev-vdW-DF2 was 1.0 decades off, too high in 10, and passes). The 43 full layers' densities were 27% off, which misses. On metals the outcome was right for 42 of 43 molecules that react on heating, and 18 of 27 that leave whole, which misses. Another 5 of its slowest cases hadn't ended. No rate was checked for a precursor of Mo, Ru or Hf, on a native oxide, or for any precursor on a layer. Such calculations failed our test of whether they predict a measured selectivity. A kinetic rule, which we fixed beforehand, turned their energies into a call of growth on one surface, on the other, or with no selectivity. It was right for 22 of 50 published cases (44%), where always saying “no selectivity” is right for 25. Of the 25 selective cases it got 6 and had 3 backwards, and it called 9 of the other 25 selective. Where all the functionals agreed it was right for 19 of 38. On 24 further cases it got 11, as does that same guess. This tests the slabs, the energies and that rule together, and says nothing of any one energy's accuracy. The simpler comparisons of rates that are given here weren't tested themselves, and neither they nor the methods' agreement should be read as a forecast of whether or where a film grows. Each surface is one small, ideal patch, which is taken to stay as it is. A rate is that of the most reactive site that was found, however scarce, so a face with few such sites can seem as reactive as one with many. Steps, grain boundaries, dirt, later reactions, the precursor's decomposition in the gas and the growth of nuclei are left out, so a ratio of first steps' rates isn't a film's selectivity."], "members": [{"member": "Ge(100)-(2×1), with one H on each dimer atom", "note": "By r²SCAN+rVV10, on H-terminated Ge the precursor is taken up by reacting (Ge–H* + SiH₃Cl → Ge–SiH₃* + HCl), at under 10^-10 s⁻¹. On H-terminated Ge every H is taken to stay, but some may leave as H₂ at this temperature, and the uptake at the freed atoms, which is left out, could be far faster and so overturn any lead of the other face's. On SiO₂ the precursor is taken up by reacting (O–H* + SiH₃Cl → O–SiH₃* + HCl), at about 10^-4 s⁻¹. Its calculated uptake is at least tenfold faster on SiO₂ by all 5 methods. It's under 10^-4 s⁻¹ on both by all 5 methods. Our H-terminated Ge(100) is taken to keep all its H, but a dimer's loss of H₂ costs only 1.3 eV on average in r²SCAN+rVV10. So a hot face has some bare dimers, whose reactions are left out, and can outweigh those that are given.", "r²SCAN+rVV10": -7.7, "rev-vdW-DF2": -5.8, "HSE06-D3(BJ)": -6.3}, {"member": "Si(100)-(2×1), with one Cl on each dimer atom", "note": "By r²SCAN+rVV10, on Cl-terminated Si the precursor is taken up by reacting (SiH₃Cl → SiH₃* + Cl*, opening one of the face's Si–Si bonds), at under 10^-10 s⁻¹. On SiO₂ the precursor is taken up by reacting (O–H* + SiH₃Cl → O–SiH₃* + HCl), at about 10^-4 s⁻¹. Its calculated uptake is at least tenfold faster on SiO₂ by all 5 methods. It's under 10^-4 s⁻¹ on both by all 5 methods."}, {"member": "Si(100)-(2×1), with one H on each dimer atom", "note": "By r²SCAN+rVV10, on H-terminated Si the precursor is taken up by reacting (Si–H* + SiH₃Cl → Si–SiH₃* + HCl), at under 10^-10 s⁻¹. On SiO₂ the precursor is taken up by reacting (O–H* + SiH₃Cl → O–SiH₃* + HCl), at about 10^-4 s⁻¹. Its calculated uptake is at least tenfold faster on SiO₂ by all 5 methods. It's under 10^-4 s⁻¹ on both by all 5 methods. Our H-terminated Si(100) is taken to keep all its H, but a dimer's loss of H₂ costs only 2.2 eV on average in r²SCAN+rVV10. So a hot face has some bare dimers, whose reactions are left out, and can outweigh those that are given.", "r²SCAN+rVV10": -9.4, "rev-vdW-DF2": -7.3, "optB88-vdW": -7.8, "HSE06-D3(BJ)": -7.7}, {"member": "Si(110), with one H on each top Si atom", "note": "By r²SCAN+rVV10, on H-terminated Si(110) the precursor is taken up by reacting (Si–H* + SiH₃Cl → Si–SiH₂Cl* + H₂), at under 10^-10 s⁻¹. On SiO₂ the precursor is taken up by reacting (O–H* + SiH₃Cl → O–SiH₃* + HCl), at about 10^-4 s⁻¹. Its calculated uptake is at least tenfold faster on SiO₂ by all 5 methods. It's under 10^-4 s⁻¹ on both by all 5 methods."}, {"member": "Si₀.₅Ge₀.₅(100)-(2×1), with one Cl on each dimer atom", "note": "By r²SCAN+rVV10, on Cl-terminated SiGe the precursor is taken up by reacting (SiH₃Cl → SiH₃* + Cl*, opening one of the face's Si–Ge bonds), at under 10^-10 s⁻¹. On Cl-terminated SiGe that reaction may have an easier way than the one that is given, so the rate may be too low. On SiO₂ the precursor is taken up by reacting (O–H* + SiH₃Cl → O–SiH₃* + HCl), at about 10^-4 s⁻¹. Its calculated uptake is at least tenfold faster on SiO₂ by all 5 methods. It's under 10^-4 s⁻¹ on both by all 5 methods. Its reaction on Cl-terminated SiGe has these doubts. A path with a saddle 0.23 eV lower was passed over, for its poorer product or its other stages."}, {"member": "Si₀.₅Ge₀.₅(100)-(2×1), with one H on each dimer atom", "note": "By r²SCAN+rVV10, on H-terminated SiGe the precursor is taken up by reacting (Ge–H* + SiH₃Cl → Ge–SiH₃* + HCl), at under 10^-10 s⁻¹. On H-terminated SiGe every H is taken to stay, but some may leave as H₂ at this temperature, and the uptake at the freed atoms, which is left out, could be far faster and so overturn any lead of the other face's. On SiO₂ the precursor is taken up by reacting (O–H* + SiH₃Cl → O–SiH₃* + HCl), at about 10^-4 s⁻¹. Its calculated uptake is at least tenfold faster on SiO₂ by all 5 methods. It's under 10^-4 s⁻¹ on both by all 5 methods. Our H-terminated SiGe(100) is taken to keep all its H, but a dimer's loss of H₂ costs only 1.7 eV on average in r²SCAN+rVV10. So a hot face has some bare dimers, whose reactions are left out, and can outweigh those that are given.", "r²SCAN+rVV10": -8.0, "rev-vdW-DF2": -5.7, "optB88-vdW": -5.9, "HSE06-D3(BJ)": -6.7}, {"member": "bare Si(100), with buckled dimers (p(2×2))", "note": "By r²SCAN+rVV10, on bare Si the precursor is taken up by reacting (SiH₃Cl → SiH₃* + Cl* (one of its paths)), at about 10^3 s⁻¹. On SiO₂ the precursor is taken up by reacting (O–H* + SiH₃Cl → O–SiH₃* + HCl), at about 10^-4 s⁻¹. Its calculated uptake is at least tenfold faster on bare Si by all 4 methods. Its binding on bare Si has these doubts. Scissions were searched for within a row of dimers. One across the trough between two rows is given only if a pose fell that way, and its top might be lower, as one molecule's was by 0.25 eV.", "r²SCAN+rVV10": 7.5, "rev-vdW-DF2": 7.8, "optB88-vdW": 7.4, "HSE06-D3(BJ)": 8.9}]}, {"quantity": "the precursor's binding energy on the first clean surface less that on the second, in eV, which is negative where the first binds it more strongly", "methods_and_checks": ["Plane-wave PAW DFT, on periodic slabs. Learned potentials quenched any glass and proposed the poses and paths, and r²SCAN+rVV10 refined the lowest, so it gives the structures, bond lengths and charges. The other functionals' energies are single points on those structures, with hybrids only where the slab has a gap. A lower pose or path may exist, and only a few sorts of first reaction were searched. This method's transition states missed our check against measurements: r²SCAN+rVV10 put 18 of 19, mostly of small molecules on silicon and metals, lower against the gas than experiments do, and was off by 0.38 eV on average (76% of their mean size, or 3.7 decades in a rate at 250 °C), and rev-vdW-DF2 by 0.30 eV (59%). A second check judged r²SCAN+rVV10's mean errors by pass marks that we fixed beforehand. Its measurements are mostly of small molecules, and its desorptions mostly of weakly bound ones, near 200 K. The 55 free-energy barriers to desorption from metals were 22% off, mostly too high, which passes, but is no better than guessing one value for all (rev-vdW-DF2 was 30% off, mostly too low, and misses). Without Au and Ag r²SCAN+rVV10's error is 32%, which would miss. The 31 on bare oxides and graphite were 18% off, which passes (rev-vdW-DF2 was 29% off, and misses). The 20 prefactors of desorption were 1.5 decades off, mostly too high, which only just passes, but is no better than guessing one value for all. The 16 free-energy barriers to a first reaction on metals were 26% off, mostly too low, which misses (rev-vdW-DF2 was 26% off, mostly too low, and misses). The 14 free-energy barriers to a layer's decomposition on metals were 51% off, mostly too high, which misses, and is no better than guessing one value for all (rev-vdW-DF2 was 50% off, and misses). The worst was four times too high, in a perfect layer that left its fragments no free site, and 3 more layers gave no value. The 10 chances that a precursor reacts at a collision were 4.2 decades off, too high in 8, which misses, and is no better than guessing one value for all (rev-vdW-DF2 was 4.0 decades off, too high in 8, and misses). About half of those references are our estimates from the dose that saturates a face, whereas the calculation is for its best site. The 12 chances that H₂ or CH₄ reacts at a collision with a metal were 1.6 decades off, too high in 12, which passes (rev-vdW-DF2 was 1.0 decades off, too high in 10, and passes). The 43 full layers' densities were 27% off, which misses. On metals the outcome was right for 42 of 43 molecules that react on heating, and 18 of 27 that leave whole, which misses. Another 5 of its slowest cases hadn't ended. No rate was checked for a precursor of Mo, Ru or Hf, on a native oxide, or for any precursor on a layer. These are calculated steps on ideal slabs, and no forecast of whether or where a film grows, even where the methods agree. A rule that we built on such steps called 22 of 50 published cases of selective deposition rightly (44%), where always saying “no selectivity” gets 25."], "members": [{"member": "Ge(100)-(2×1), with one H on each dimer atom", "note": "Our H-terminated Ge(100) is taken to keep all its H, but a dimer's loss of H₂ costs only 1.3 eV on average in r²SCAN+rVV10. So a hot face has some bare dimers, whose reactions are left out, and can outweigh those that are given.", "r²SCAN+rVV10": 0.28, "rev-vdW-DF2": 0.27, "optB88-vdW": 0.34, "HSE06-D3(BJ)": 0.24, "ωB97M-V": 0.25}, {"member": "Si(100)-(2×1), with one Cl on each dimer atom", "r²SCAN+rVV10": 0.35, "rev-vdW-DF2": 0.33, "optB88-vdW": 0.41, "HSE06-D3(BJ)": 0.39, "ωB97M-V": 0.37}, {"member": "Si(100)-(2×1), with one H on each dimer atom", "note": "Our H-terminated Si(100) is taken to keep all its H, but a dimer's loss of H₂ costs only 2.2 eV on average in r²SCAN+rVV10. So a hot face has some bare dimers, whose reactions are left out, and can outweigh those that are given.", "r²SCAN+rVV10": 0.29, "rev-vdW-DF2": 0.25, "optB88-vdW": 0.33, "HSE06-D3(BJ)": 0.25, "ωB97M-V": 0.26}, {"member": "Si(110), with one H on each top Si atom", "r²SCAN+rVV10": 0.34, "rev-vdW-DF2": 0.3, "optB88-vdW": 0.38, "HSE06-D3(BJ)": 0.35, "ωB97M-V": 0.33}, {"member": "Si₀.₅Ge₀.₅(100)-(2×1), with one Cl on each dimer atom", "r²SCAN+rVV10": 0.35, "rev-vdW-DF2": 0.33, "optB88-vdW": 0.4, "HSE06-D3(BJ)": 0.38, "ωB97M-V": 0.36}, {"member": "Si₀.₅Ge₀.₅(100)-(2×1), with one H on each dimer atom", "note": "Our H-terminated SiGe(100) is taken to keep all its H, but a dimer's loss of H₂ costs only 1.7 eV on average in r²SCAN+rVV10. So a hot face has some bare dimers, whose reactions are left out, and can outweigh those that are given.", "r²SCAN+rVV10": 0.28, "rev-vdW-DF2": 0.25, "optB88-vdW": 0.33, "HSE06-D3(BJ)": 0.24, "ωB97M-V": 0.24}, {"member": "bare Si(100), with buckled dimers (p(2×2))", "note": "Its binding on bare Si has these doubts. Scissions were searched for within a row of dimers. One across the trough between two rows is given only if a pose fell that way, and its top might be lower, as one molecule's was by 0.25 eV.", "r²SCAN+rVV10": 0.07, "rev-vdW-DF2": 0.05, "optB88-vdW": 0.13, "HSE06-D3(BJ)": 0.02}]}]}